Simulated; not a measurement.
{"material": "amorphous Al₀.₈Ga₀.₂O₁.₅ on 4H-SiC", "family": "amorphous insulators on GaN and silicon carbide", "design": {"channel": "4H-SiC", "host": "Al", "guest": "Ga", "share": 0.2, "nitrogen": 0}, "what": "one periodic stack of amorphous Al₀.₈Ga₀.₂O₁.₅ and 4H-SiC(0001), with two interfaces", "formula": "Al37Ga9C120H24O81Si120", "method": "Quenched from the melt with the learned potential PET-MAD, and partly relaxed in r²SCAN with the channel's inner planes held. The barriers use this stack's line-up, HSE06 edges for the channel, and dielectric-dependent PBE0 edges for the vibrating glass. The channel is two mirrored halves, whose backs are capped with hydrogen and face each other across a gap.", "check_against_measurements": {"summary": "Barriers for holes were compared with 18 photoemission values from three groups, mostly of simple oxides on GaN. A change of insulator within one group's values was 0.63 eV off, against 1.03 eV for predicting no change, but among the metal oxides alone it was hardly better than predicting no change. Barriers for electrons failed the same check (1.6 eV off, no better than no change), and oxynitrides, the interface's own dipole and the other properties are unchecked.", "properties": {"barrier for holes": {"bar": "missed, with an error in a change of 0.63 eV, where 0.5 was allowed and predicting no change gives 1.03", "least_change_taken_as_resolved": "0.65 eV"}}, "failed": {"barrier for electrons": "an error in a change of 1.63 eV, against a bar of 0.50 and 1.60 for predicting no change"}}, "known_limit": "Against 12 measured cases on GaN and SiC, ten of this method's conduction edges were within about 0.8 eV, as often high as low. MgO's was about 3 eV too low, and that of an oxide of Al and Ti 1.5 eV too high. So a change in the barrier for electrons between insulators was no better than predicting none.", "caveats": ["By our own rule, a cell is partly crystallised if its cations' strongest Bragg peak is over half a perfect crystal's. Glassy ones have 0.15 to 0.4 of it, and some lie between.", "The hybrid's gaps of these glasses can miss those of real films by about 2 eV either way. Silica's is 9.9 eV against a measured 8.9 (Afanas'ev and Stesmans, 2000), and MgO's barriers on GaN are 2.3 eV for holes and 0.1 for electrons, against a measured 1.2 and 2.8 (Supardan and colleagues, 2019)."], "against_photoemission": "This very pair wasn't compared. In the check's Al₂O₃ on 4H-SiC, the insulator's conduction edge over the channel's valence edge is 0.82 eV below one group's measured value, and the barrier for holes is 0.71 eV above one group's measured value. This design may miss by another amount.", "quench_ps": 13.8, "partly_crystallised": false, "strongest_bragg_peak_of_the_cations": 0.189, "barriers_ev": {"electrons": 0.375, "holes": 3.089}, "r2scan_gap_at_one_k_point_ev": 1.954, "largest_force_left_ev_angstrom": 0.064, "structure_from_learned_potential": {"lattice_angstrom": [[9.228, 5.328, 0.0], [-9.228, 5.328, 0.0], [0.0, 0.0, 44.587]], "sites_fractional": [["Si", 0.9937, 0.4977, 0.6139], ["Si", 0.1576, 0.8396, 0.6164], ["Si", 0.999, 0.0065, 0.6145], ["Si", 0.1632, 0.3369, 0.6144], ["Si", 0.3266, 0.6689, 0.6156], ["Si", 0.3361, 0.1671, 0.6142], ["Si", 0.5033, 0.5107, 0.6162], ["Si", 0.6686, 0.8307, 0.6151], ["Si", 0.4995, 0.997, 0.6133], ["Si", 0.6624, 0.3283, 0.6146], ["Si", 0.8312, 0.6652, 0.6137], ["Si", 0.8303, 0.1677, 0.6132], ["C", 0.1601, 0.6703, 0.602], ["C", 0.331, 0.9983, 0.6008], ["C", 0.1692, 0.1706, 0.6014], ["C", 0.3306, 0.5032, 0.6018], ["C", 0.4979, 0.8302, 0.6013], ["C", 0.4994, 0.3365, 0.6021], ["C", 0.6679, 0.6675, 0.5993], ["C", 0.8326, 0.0023, 0.6006], ["C", 0.6633, 0.1647, 0.5996], ["C", 0.8279, 0.4952, 0.6003], ["C", 0.996, 0.8379, 0.6004], ["C", 0.9977, 0.334, 0.5993], ["Si", 0.1655, 0.6677, 0.5588], ["Si", 0.3324, 0.9991, 0.5582], ["Si", 0.1673, 0.1674, 0.5583], ["Si", 0.333, 0.5009, 0.5588], ["Si", 0.4994, 0.8321, 0.5584], ["Si", 0.5001, 0.3344, 0.5587], ["Si", 0.6668, 0.6668, 0.5579], ["Si", 0.8333, 0.9999, 0.5582], ["Si", 0.6662, 0.1665, 0.5576], ["Si", 0.8319, 0.4986, 0.558], ["Si", 0.9993, 0.8344, 0.5582], ["Si", 0.9998, 0.3336, 0.5576], ["C", 0.1667, 0.5, 0.5442], ["C", 0.3333, 0.8333, 0.5442], ["C", 0.1667, 1.0, 0.5442], ["C", 0.3333, 0.3333, 0.5442], ["C", 0.5, 0.6667, 0.5442], ["C", 0.5, 0.1667, 0.5442], ["C", 0.6667, 0.5, 0.5442], ["C", 0.8333, 0.8333, 0.5442], ["C", 0.6667, 1.0, 0.5442], ["C", 0.8333, 0.3333, 0.5442], ["C", 0.0, 0.6667, 0.5442], ["C", 0.0, 0.1667, 0.5442], ["Si", 0.1667, 0.5, 0.5017], ["Si", 0.3333, 0.8333, 0.5017], ["Si", 0.1667, 1.0, 0.5017], ["Si", 0.3333, 0.3333, 0.5017], ["Si", 0.5, 0.6667, 0.5017], ["Si", 0.5, 0.1667, 0.5017], ["Si", 0.6667, 0.5, 0.5017], ["Si", 0.8333, 0.8333, 0.5017], ["Si", 0.6667, 1.0, 0.5017], ["Si", 0.8333, 0.3333, 0.5017], ["Si", 0.0, 0.6667, 0.5017], ["Si", 0.0, 0.1667, 0.5017], ["C", 0.1667, 0.6667, 0.4875], ["C", 0.3333, 0.0, 0.4875], ["C", 0.1667, 0.1667, 0.4875], ["C", 0.3333, 0.5, 0.4875], ["C", 0.5, 0.8333, 0.4875], ["C", 0.5, 0.3333, 0.4875], ["C", 0.6667, 0.6667, 0.4875], ["C", 0.8333, 0.0, 0.4875], ["C", 0.6667, 0.1667, 0.4875], ["C", 0.8333, 0.5, 0.4875], ["C", 0.0, 0.8333, 0.4875], ["C", 0.0, 0.3333, 0.4875], ["Si", 0.1667, 0.6667, 0.4452], ["Si", 0.3333, 0.0, 0.4452], ["Si", 0.1667, 0.1667, 0.4452], ["Si", 0.3333, 0.5, 0.4452], ["Si", 0.5, 0.8333, 0.4452], ["Si", 0.5, 0.3333, 0.4452], ["Si", 0.6667, 0.6667, 0.4452], ["Si", 0.8333, 0.0, 0.4452], ["Si", 0.6667, 0.1667, 0.4452], ["Si", 0.8333, 0.5, 0.4452], ["Si", 0.0, 0.8333, 0.4452], ["Si", 0.0, 0.3333, 0.4452], ["C", 1.0, 0.5, 0.4312], ["C", 0.1667, 0.8333, 0.4312], ["C", 0.0, 0.0, 0.4312], ["C", 0.1667, 0.3333, 0.4312], ["C", 0.3333, 0.6667, 0.4312], ["C", 0.3333, 0.1667, 0.4312], ["C", 0.5, 0.5, 0.4312], ["C", 0.6667, 0.8333, 0.4312], ["C", 0.5, 1.0, 0.4312], ["C", 0.6667, 0.3333, 0.4312], ["C", 0.8333, 0.6667, 0.4312], ["C", 0.8333, 0.1667, 0.4312], ["Si", 1.0, 0.5, 0.3887], ["Si", 0.1667, 0.8333, 0.3887], ["Si", 0.0, 0.0, 0.3887], ["Si", 0.1667, 0.3333, 0.3887], ["Si", 0.3333, 0.6667, 0.3887], ["Si", 0.3333, 0.1667, 0.3887], ["Si", 0.5, 0.5, 0.3887], ["Si", 0.6667, 0.8333, 0.3887], ["Si", 0.5, 1.0, 0.3887], ["Si", 0.6667, 0.3333, 0.3887], ["Si", 0.8333, 0.6667, 0.3887], ["Si", 0.8333, 0.1667, 0.3887], ["C", 0.1667, 0.6667, 0.3746], ["C", 0.3333, 0.0, 0.3746], ["C", 0.1667, 0.1667, 0.3746], ["C", 0.3333, 0.5, 0.3746], ["C", 0.5, 0.8333, 0.3746], ["C", 0.5, 0.3333, 0.3746], ["C", 0.6667, 0.6667, 0.3746], ["C", 0.8333, 0.0, 0.3746], ["C", 0.6667, 0.1667, 0.3746], ["C", 0.8333, 0.5, 0.3746], ["C", 0.0, 0.8333, 0.3746], ["C", 0.0, 0.3333, 0.3746], ["H", 0.1667, 0.6667, 0.3506], ["H", 0.3333, 0.0, 0.3506], ["H", 0.1667, 0.1667, 0.3506], ["H", 0.3333, 0.5, 0.3506], ["H", 0.5, 0.8333, 0.3506], ["H", 0.5, 0.3333, 0.3506], ["H", 0.6667, 0.6667, 0.3506], ["H", 0.8333, 0.0, 0.3506], ["H", 0.6667, 0.1667, 0.3506], ["H", 0.8333, 0.5, 0.3506], ["H", 0.0, 0.8333, 0.3506], ["H", 0.0, 0.3333, 0.3506], ["Si", 0.0042, 0.5046, 0.9997], ["Si", 0.1636, 0.837, 0.9992], ["Si", 0.9974, 0.0017, 0.0003], ["Si", 0.1694, 0.3381, 0.9991], ["Si", 0.3358, 0.668, 0.999], ["Si", 0.3292, 0.1677, 0.0003], ["Si", 0.4983, 0.5002, 0.9984], ["Si", 0.6656, 0.8346, 1.0], ["Si", 0.5014, 0.0099, 0.9975], ["Si", 0.67, 0.3374, 0.999], ["Si", 0.833, 0.6699, 0.9994], ["Si", 0.8347, 0.1733, 0.0001], ["C", 0.1699, 0.672, 0.013], ["C", 0.3313, 0.0015, 0.0132], ["C", 0.1638, 0.1695, 0.014], ["C", 0.3348, 0.5025, 0.0142], ["C", 0.4996, 0.8383, 0.0122], ["C", 0.4995, 0.3348, 0.013], ["C", 0.665, 0.6665, 0.0134], ["C", 0.8315, 0.0022, 0.0136], ["C", 0.667, 0.1704, 0.0142], ["C", 0.8366, 0.5044, 0.0132], ["C", 0.9986, 0.8355, 0.0145], ["C", 0.0039, 0.3388, 0.0138], ["Si", 0.1674, 0.6678, 0.056], ["Si", 0.333, 0.0001, 0.056], ["Si", 0.1661, 0.1674, 0.0564], ["Si", 0.3336, 0.5003, 0.0563], ["Si", 0.4998, 0.8345, 0.0557], ["Si", 0.4999, 0.3337, 0.0559], ["Si", 0.6662, 0.6661, 0.0561], ["Si", 0.8328, 0.0002, 0.0563], ["Si", 0.6663, 0.1671, 0.0562], ["Si", 0.834, 0.5007, 0.056], ["Si", 0.9998, 0.8336, 0.0565], ["Si", 0.001, 0.3346, 0.0563], ["C", 0.1667, 0.5, 0.0705], ["C", 0.3333, 0.8333, 0.0705], ["C", 0.1667, 1.0, 0.0705], ["C", 0.3333, 0.3333, 0.0705], ["C", 0.5, 0.6667, 0.0705], ["C", 0.5, 0.1667, 0.0705], ["C", 0.6667, 0.5, 0.0705], ["C", 0.8333, 0.8333, 0.0705], ["C", 0.6667, 1.0, 0.0705], ["C", 0.8333, 0.3333, 0.0705], ["C", 0.0, 0.6667, 0.0705], ["C", 0.0, 0.1667, 0.0705], ["Si", 0.1667, 0.5, 0.1129], ["Si", 0.3333, 0.8333, 0.1129], ["Si", 0.1667, 1.0, 0.1129], ["Si", 0.3333, 0.3333, 0.1129], ["Si", 0.5, 0.6667, 0.1129], ["Si", 0.5, 0.1667, 0.1129], ["Si", 0.6667, 0.5, 0.1129], ["Si", 0.8333, 0.8333, 0.1129], ["Si", 0.6667, 1.0, 0.1129], ["Si", 0.8333, 0.3333, 0.1129], ["Si", 0.0, 0.6667, 0.1129], ["Si", 0.0, 0.1667, 0.1129], ["C", 0.1667, 0.6667, 0.1271], ["C", 0.3333, 0.0, 0.1271], ["C", 0.1667, 0.1667, 0.1271], ["C", 0.3333, 0.5, 0.1271], ["C", 0.5, 0.8333, 0.1271], ["C", 0.5, 0.3333, 0.1271], ["C", 0.6667, 0.6667, 0.1271], ["C", 0.8333, 0.0, 0.1271], ["C", 0.6667, 0.1667, 0.1271], ["C", 0.8333, 0.5, 0.1271], ["C", 0.0, 0.8333, 0.1271], ["C", 0.0, 0.3333, 0.1271], ["Si", 0.1667, 0.6667, 0.1694], ["Si", 0.3333, 0.0, 0.1694], ["Si", 0.1667, 0.1667, 0.1694], ["Si", 0.3333, 0.5, 0.1694], ["Si", 0.5, 0.8333, 0.1694], ["Si", 0.5, 0.3333, 0.1694], ["Si", 0.6667, 0.6667, 0.1694], ["Si", 0.8333, 0.0, 0.1694], ["Si", 0.6667, 0.1667, 0.1694], ["Si", 0.8333, 0.5, 0.1694], ["Si", 0.0, 0.8333, 0.1694], ["Si", 0.0, 0.3333, 0.1694], ["C", 1.0, 0.5, 0.1834], ["C", 0.1667, 0.8333, 0.1834], ["C", 0.0, 0.0, 0.1834], ["C", 0.1667, 0.3333, 0.1834], ["C", 0.3333, 0.6667, 0.1834], ["C", 0.3333, 0.1667, 0.1834], ["C", 0.5, 0.5, 0.1834], ["C", 0.6667, 0.8333, 0.1834], ["C", 0.5, 1.0, 0.1834], ["C", 0.6667, 0.3333, 0.1834], ["C", 0.8333, 0.6667, 0.1834], ["C", 0.8333, 0.1667, 0.1834], ["Si", 1.0, 0.5, 0.2259], ["Si", 0.1667, 0.8333, 0.2259], ["Si", 0.0, 0.0, 0.2259], ["Si", 0.1667, 0.3333, 0.2259], ["Si", 0.3333, 0.6667, 0.2259], ["Si", 0.3333, 0.1667, 0.2259], ["Si", 0.5, 0.5, 0.2259], ["Si", 0.6667, 0.8333, 0.2259], ["Si", 0.5, 1.0, 0.2259], ["Si", 0.6667, 0.3333, 0.2259], ["Si", 0.8333, 0.6667, 0.2259], ["Si", 0.8333, 0.1667, 0.2259], ["C", 0.1667, 0.6667, 0.24], ["C", 0.3333, 0.0, 0.24], ["C", 0.1667, 0.1667, 0.24], ["C", 0.3333, 0.5, 0.24], ["C", 0.5, 0.8333, 0.24], ["C", 0.5, 0.3333, 0.24], ["C", 0.6667, 0.6667, 0.24], ["C", 0.8333, 0.0, 0.24], ["C", 0.6667, 0.1667, 0.24], ["C", 0.8333, 0.5, 0.24], ["C", 0.0, 0.8333, 0.24], ["C", 0.0, 0.3333, 0.24], ["H", 0.1667, 0.6667, 0.264], ["H", 0.3333, 0.0, 0.264], ["H", 0.1667, 0.1667, 0.264], ["H", 0.3333, 0.5, 0.264], ["H", 0.5, 0.8333, 0.264], ["H", 0.5, 0.3333, 0.264], ["H", 0.6667, 0.6667, 0.264], ["H", 0.8333, 0.0, 0.264], ["H", 0.6667, 0.1667, 0.264], ["H", 0.8333, 0.5, 0.264], ["H", 0.0, 0.8333, 0.264], ["H", 0.0, 0.3333, 0.264], ["Al", 0.8267, 0.8715, 0.9379], ["Al", 0.3034, 0.3827, 0.7855], ["O", 0.6003, 0.8581, 0.8058], ["O", 0.0895, 0.9257, 0.7053], ["O", 0.486, 0.8313, 0.9145], ["O", 0.2486, 0.5098, 0.7028], ["O", 0.821, 0.0212, 0.9184], ["O", 0.0921, 0.5851, 0.8023], ["O", 0.9757, 0.8712, 0.9168], ["O", 0.3488, 0.3438, 0.8636], ["Al", 0.7739, 0.3499, 0.8347], ["Al", 0.3376, 0.3256, 0.9387], ["O", 0.7608, 0.8245, 0.7535], ["Al", 0.7272, 0.0077, 0.8297], ["O", 0.793, 0.4544, 0.7001], ["O", 0.0204, 0.3686, 0.9141], ["Al", 0.3227, 0.1427, 0.8939], ["O", 0.1855, 0.3533, 0.9617], ["O", 0.5187, 0.5413, 0.6512], ["O", 0.2731, 0.9668, 0.9112], ["O", 0.0422, 0.0453, 0.755], ["Al", 0.6546, 0.7583, 0.8763], ["O", 0.3362, 0.1015, 0.8549], ["O", 0.3264, 0.8316, 0.8641], ["O", 0.6053, 0.2255, 0.7664], ["O", 0.8167, 0.7625, 0.6979], ["O", 0.6454, 0.6206, 0.8027], ["Al", 0.2533, 0.9154, 0.8446], ["O", 0.37, 0.942, 0.6983], ["O", 0.6773, 0.8272, 0.6506], ["O", 0.9851, 0.4815, 0.651], ["Al", 0.1643, 0.494, 0.8192], ["O", 0.6888, 0.1588, 0.7074], ["O", 0.4051, 0.3085, 0.7998], ["O", 0.1838, 0.494, 0.8586], ["O", 0.9527, 0.6169, 0.9024], ["O", 0.8452, 0.1913, 0.9648], ["Al", 0.9511, 0.7648, 0.8857], ["O", 0.9674, 0.3256, 0.6934], ["O", 0.1342, 0.8656, 0.653], ["Ga", 0.9253, 0.8554, 0.8306], ["Al", 0.6502, 0.9838, 0.904], ["O", 0.6802, 0.3468, 0.9629], ["O", 0.3428, 0.1474, 0.652], ["O", 0.4983, 0.2316, 0.7066], ["O", 0.7971, 0.4238, 0.7976], ["Al", 0.3185, 0.8227, 0.9031], ["O", 0.4725, 0.2722, 0.9153], ["O", 0.9094, 0.3587, 0.748], ["Al", 0.5238, 0.6669, 0.8168], ["O", 0.5226, 0.5149, 0.7048], ["O", 0.8057, 0.754, 0.8623], ["O", 0.5025, 0.998, 0.6507], ["Al", 0.8713, 0.2063, 0.9271], ["O", 0.9063, 0.0723, 0.7066], ["O", 0.3307, 0.0537, 0.7471], ["Ga", 0.2259, 0.1445, 0.7377], ["O", 0.4837, 0.4968, 0.9611], ["Al", 0.1723, 0.0498, 0.6731], ["Al", 0.7831, 0.2688, 0.7791], ["Al", 0.0644, 0.7136, 0.785], ["O", 0.9917, 0.9921, 0.9633], ["O", 0.8123, 0.1087, 0.7636], ["Al", 0.9811, 0.1778, 0.6723], ["O", 0.8944, 0.0088, 0.819], ["O", 0.6907, 0.164, 0.9109], ["O", 0.3086, 0.1645, 0.9636], ["Al", 0.3358, 0.4912, 0.875], ["Ga", 0.5692, 0.1986, 0.9377], ["O", 0.1396, 0.3372, 0.6515], ["Al", 0.1463, 0.9999, 0.9386], ["Ga", 0.6476, 0.9059, 0.7647], ["O", 0.2466, 0.8947, 0.8052], ["O", 0.663, 0.7275, 0.9141], ["Ga", 0.9818, 0.1241, 0.7852], ["O", 0.2211, 0.2089, 0.6978], ["O", 0.5478, 0.782, 0.701], ["Al", 0.3316, 0.4122, 0.7094], ["Al", 0.0421, 0.504, 0.8864], ["O", 0.0278, 0.5239, 0.9622], ["O", 0.4966, 0.6411, 0.8564], ["Al", 0.5292, 0.1165, 0.7331], ["Al", 0.6045, 0.3752, 0.7904], ["Al", 0.6216, 0.6875, 0.6806], ["O", 0.8399, 0.6788, 0.9623], ["O", 0.0698, 0.8576, 0.8549], ["Al", 0.9582, 0.7396, 0.6795], ["O", 0.9072, 0.4253, 0.8596], ["O", 0.3035, 0.6712, 0.653], ["Al", 0.4915, 0.1393, 0.6725], ["O", 0.3006, 0.3416, 0.7474], ["O", 0.3466, 0.5504, 0.8024], ["Ga", 0.9861, 0.6601, 0.9432], ["O", 0.1994, 0.7754, 0.7536], ["O", 0.9243, 0.656, 0.7535], ["O", 0.6631, 0.819, 0.963], ["O", 0.7596, 0.1806, 0.8178], ["Al", 0.1789, 0.5006, 0.9387], ["O", 0.5052, 0.9514, 0.7554], ["O", 0.5995, 0.3283, 0.8328], ["O", 0.8347, 0.1769, 0.6501], ["Al", 0.8592, 0.1994, 0.7243], ["Al", 0.8114, 0.3245, 0.675], ["Ga", 0.6212, 0.4275, 0.7176], ["Al", 0.9003, 0.9153, 0.7239], ["Al", 0.139, 0.4931, 0.6736], ["O", 0.1178, 0.3092, 0.7979], ["Al", 0.5013, 0.6744, 0.9385], ["O", 0.1917, 0.6374, 0.9115], ["O", 0.1979, 0.1669, 0.9158], ["O", 0.3477, 0.4997, 0.9154], ["Al", 0.3402, 0.9255, 0.7722], ["Ga", 0.4441, 0.832, 0.6788], ["O", 0.6426, 0.4874, 0.7569], ["Al", 0.4195, 0.2749, 0.8388], ["O", 0.6789, 0.937, 0.866], ["O", 0.0662, 0.6703, 0.6998], ["O", 0.8444, 0.6554, 0.6492], ["O", 0.9387, 0.7736, 0.7971], ["Al", 0.1979, 0.8415, 0.7176], ["O", 0.143, 0.8377, 0.9616], ["O", 0.0204, 0.0438, 0.6524], ["O", 0.6529, 0.2933, 0.652], ["Al", 0.7734, 0.6696, 0.7726], ["O", 0.502, 0.031, 0.9614], ["O", 0.3398, 0.6515, 0.9618], ["Ga", 0.9386, 0.5277, 0.7294]]}, "structure_after_r2scan": {"lattice_angstrom": [[9.228, 5.328, 0.0], [-9.228, 5.328, 0.0], [0.0, 0.0, 44.587]], "sites_fractional": [["Si", 0.9949, 0.4954, 0.6142], ["Si", 0.1583, 0.8365, 0.6164], ["Si", 0.9995, 0.0035, 0.6146], ["Si", 0.164, 0.3338, 0.6144], ["Si", 0.3276, 0.6663, 0.6159], ["Si", 0.3369, 0.1645, 0.6145], ["Si", 0.5038, 0.5082, 0.6166], ["Si", 0.6685, 0.8286, 0.6157], ["Si", 0.5003, 0.9948, 0.6135], ["Si", 0.6634, 0.3264, 0.6148], ["Si", 0.8318, 0.6626, 0.6141], ["Si", 0.8308, 0.1652, 0.6133], ["C", 0.1612, 0.668, 0.6023], ["C", 0.3318, 0.9963, 0.601], ["C", 0.1697, 0.1679, 0.6015], ["C", 0.3312, 0.5007, 0.6019], ["C", 0.4984, 0.8283, 0.6014], ["C", 0.4999, 0.3346, 0.6025], ["C", 0.6685, 0.6658, 0.5997], ["C", 0.8327, 0.9997, 0.601], ["C", 0.6639, 0.1629, 0.5997], ["C", 0.829, 0.4936, 0.6006], ["C", 0.9964, 0.8353, 0.6006], ["C", 0.9983, 0.3318, 0.5995], ["Si", 0.1656, 0.6673, 0.5588], ["Si", 0.3325, 0.9986, 0.5583], ["Si", 0.1675, 0.1671, 0.5584], ["Si", 0.3331, 0.5004, 0.5588], ["Si", 0.4995, 0.8317, 0.5585], ["Si", 0.5003, 0.3341, 0.5588], ["Si", 0.667, 0.6666, 0.5582], ["Si", 0.8333, 0.9994, 0.5583], ["Si", 0.6664, 0.1661, 0.5577], ["Si", 0.832, 0.4981, 0.5582], ["Si", 0.9991, 0.8339, 0.5582], ["Si", 0.9998, 0.3332, 0.5577], ["C", 0.1667, 0.5, 0.5442], ["C", 0.3333, 0.8333, 0.5442], ["C", 0.1667, 1.0, 0.5442], ["C", 0.3333, 0.3333, 0.5442], ["C", 0.5, 0.6667, 0.5442], ["C", 0.5, 0.1667, 0.5442], ["C", 0.6667, 0.5, 0.5442], ["C", 0.8333, 0.8333, 0.5442], ["C", 0.6667, 1.0, 0.5442], ["C", 0.8333, 0.3333, 0.5442], ["C", 0.0, 0.6667, 0.5442], ["C", 0.0, 0.1667, 0.5442], ["Si", 0.1667, 0.5, 0.5017], ["Si", 0.3333, 0.8333, 0.5017], ["Si", 0.1667, 1.0, 0.5017], ["Si", 0.3333, 0.3333, 0.5017], ["Si", 0.5, 0.6667, 0.5017], ["Si", 0.5, 0.1667, 0.5017], ["Si", 0.6667, 0.5, 0.5017], ["Si", 0.8333, 0.8333, 0.5017], ["Si", 0.6667, 1.0, 0.5017], ["Si", 0.8333, 0.3333, 0.5017], ["Si", 0.0, 0.6667, 0.5017], ["Si", 0.0, 0.1667, 0.5017], ["C", 0.1667, 0.6667, 0.4875], ["C", 0.3333, 0.0, 0.4875], ["C", 0.1667, 0.1667, 0.4875], ["C", 0.3333, 0.5, 0.4875], ["C", 0.5, 0.8333, 0.4875], ["C", 0.5, 0.3333, 0.4875], ["C", 0.6667, 0.6667, 0.4875], ["C", 0.8333, 0.0, 0.4875], ["C", 0.6667, 0.1667, 0.4875], ["C", 0.8333, 0.5, 0.4875], ["C", 0.0, 0.8333, 0.4875], ["C", 0.0, 0.3333, 0.4875], ["Si", 0.1667, 0.6667, 0.4452], ["Si", 0.3333, 0.0, 0.4452], ["Si", 0.1667, 0.1667, 0.4452], ["Si", 0.3333, 0.5, 0.4452], ["Si", 0.5, 0.8333, 0.4452], ["Si", 0.5, 0.3333, 0.4452], ["Si", 0.6667, 0.6667, 0.4452], ["Si", 0.8333, 0.0, 0.4452], ["Si", 0.6667, 0.1667, 0.4452], ["Si", 0.8333, 0.5, 0.4452], ["Si", 0.0, 0.8333, 0.4452], ["Si", 0.0, 0.3333, 0.4452], ["C", 1.0, 0.5, 0.4312], ["C", 0.1667, 0.8333, 0.4312], ["C", 0.0, 0.0, 0.4312], ["C", 0.1667, 0.3333, 0.4312], ["C", 0.3333, 0.6667, 0.4312], ["C", 0.3333, 0.1667, 0.4312], ["C", 0.5, 0.5, 0.4312], ["C", 0.6667, 0.8333, 0.4312], ["C", 0.5, 1.0, 0.4312], ["C", 0.6667, 0.3333, 0.4312], ["C", 0.8333, 0.6667, 0.4312], ["C", 0.8333, 0.1667, 0.4312], ["Si", 1.0, 0.5, 0.3887], ["Si", 0.1667, 0.8333, 0.3887], ["Si", 0.0, 0.0, 0.3887], ["Si", 0.1667, 0.3333, 0.3887], ["Si", 0.3333, 0.6667, 0.3887], ["Si", 0.3333, 0.1667, 0.3887], ["Si", 0.5, 0.5, 0.3887], ["Si", 0.6667, 0.8333, 0.3887], ["Si", 0.5, 1.0, 0.3887], ["Si", 0.6667, 0.3333, 0.3887], ["Si", 0.8333, 0.6667, 0.3887], ["Si", 0.8333, 0.1667, 0.3887], ["C", 0.1667, 0.6667, 0.3746], ["C", 0.3333, 0.0, 0.3746], ["C", 0.1667, 0.1667, 0.3746], ["C", 0.3333, 0.5, 0.3746], ["C", 0.5, 0.8333, 0.3746], ["C", 0.5, 0.3333, 0.3746], ["C", 0.6667, 0.6667, 0.3746], ["C", 0.8333, 0.0, 0.3746], ["C", 0.6667, 0.1667, 0.3746], ["C", 0.8333, 0.5, 0.3746], ["C", 0.0, 0.8333, 0.3746], ["C", 0.0, 0.3333, 0.3746], ["H", 0.1667, 0.6667, 0.3506], ["H", 0.3333, 0.0, 0.3506], ["H", 0.1667, 0.1667, 0.3506], ["H", 0.3333, 0.5, 0.3506], ["H", 0.5, 0.8333, 0.3506], ["H", 0.5, 0.3333, 0.3506], ["H", 0.6667, 0.6667, 0.3506], ["H", 0.8333, 0.0, 0.3506], ["H", 0.6667, 0.1667, 0.3506], ["H", 0.8333, 0.5, 0.3506], ["H", 0.0, 0.8333, 0.3506], ["H", 0.0, 0.3333, 0.3506], ["Si", 0.005, 0.5028, 0.9999], ["Si", 0.165, 0.8351, 0.9998], ["Si", 0.9988, 0.9998, 0.0006], ["Si", 0.1701, 0.3359, 0.9995], ["Si", 0.3368, 0.6659, 0.9992], ["Si", 0.3302, 0.1657, 0.0006], ["Si", 0.4993, 0.4982, 0.999], ["Si", 0.6667, 0.8326, 0.0002], ["Si", 0.5025, 0.008, 0.998], ["Si", 0.6708, 0.3355, 0.9993], ["Si", 0.834, 0.6685, 0.9999], ["Si", 0.8356, 0.171, 0.0004], ["C", 0.1709, 0.6702, 0.0132], ["C", 0.3325, 0.0001, 0.0134], ["C", 0.1649, 0.1677, 0.0142], ["C", 0.3355, 0.5008, 0.0144], ["C", 0.5007, 0.8367, 0.0122], ["C", 0.5005, 0.333, 0.0132], ["C", 0.666, 0.6651, 0.0137], ["C", 0.8326, 0.0006, 0.0137], ["C", 0.6684, 0.169, 0.0143], ["C", 0.8372, 0.5029, 0.0133], ["C", 0.9997, 0.834, 0.0148], ["C", 0.0043, 0.3369, 0.0139], ["Si", 0.1677, 0.6675, 0.0561], ["Si", 0.3331, 0.9997, 0.056], ["Si", 0.166, 0.167, 0.0564], ["Si", 0.3337, 0.5, 0.0563], ["Si", 0.4999, 0.8341, 0.0556], ["Si", 0.5, 0.3332, 0.0559], ["Si", 0.6663, 0.6658, 0.0562], ["Si", 0.8329, 0.9999, 0.0562], ["Si", 0.6666, 0.1668, 0.0562], ["Si", 0.8341, 0.5004, 0.056], ["Si", 0.9999, 0.8333, 0.0566], ["Si", 0.0011, 0.3343, 0.0563], ["C", 0.1667, 0.5, 0.0705], ["C", 0.3333, 0.8333, 0.0705], ["C", 0.1667, 1.0, 0.0705], ["C", 0.3333, 0.3333, 0.0705], ["C", 0.5, 0.6667, 0.0705], ["C", 0.5, 0.1667, 0.0705], ["C", 0.6667, 0.5, 0.0705], ["C", 0.8333, 0.8333, 0.0705], ["C", 0.6667, 1.0, 0.0705], ["C", 0.8333, 0.3333, 0.0705], ["C", 0.0, 0.6667, 0.0705], ["C", 0.0, 0.1667, 0.0705], ["Si", 0.1667, 0.5, 0.1129], ["Si", 0.3333, 0.8333, 0.1129], ["Si", 0.1667, 1.0, 0.1129], ["Si", 0.3333, 0.3333, 0.1129], ["Si", 0.5, 0.6667, 0.1129], ["Si", 0.5, 0.1667, 0.1129], ["Si", 0.6667, 0.5, 0.1129], ["Si", 0.8333, 0.8333, 0.1129], ["Si", 0.6667, 1.0, 0.1129], ["Si", 0.8333, 0.3333, 0.1129], ["Si", 0.0, 0.6667, 0.1129], ["Si", 0.0, 0.1667, 0.1129], ["C", 0.1667, 0.6667, 0.1271], ["C", 0.3333, 0.0, 0.1271], ["C", 0.1667, 0.1667, 0.1271], ["C", 0.3333, 0.5, 0.1271], ["C", 0.5, 0.8333, 0.1271], ["C", 0.5, 0.3333, 0.1271], ["C", 0.6667, 0.6667, 0.1271], ["C", 0.8333, 0.0, 0.1271], ["C", 0.6667, 0.1667, 0.1271], ["C", 0.8333, 0.5, 0.1271], ["C", 0.0, 0.8333, 0.1271], ["C", 0.0, 0.3333, 0.1271], ["Si", 0.1667, 0.6667, 0.1694], ["Si", 0.3333, 0.0, 0.1694], ["Si", 0.1667, 0.1667, 0.1694], ["Si", 0.3333, 0.5, 0.1694], ["Si", 0.5, 0.8333, 0.1694], ["Si", 0.5, 0.3333, 0.1694], ["Si", 0.6667, 0.6667, 0.1694], ["Si", 0.8333, 0.0, 0.1694], ["Si", 0.6667, 0.1667, 0.1694], ["Si", 0.8333, 0.5, 0.1694], ["Si", 0.0, 0.8333, 0.1694], ["Si", 0.0, 0.3333, 0.1694], ["C", 1.0, 0.5, 0.1834], ["C", 0.1667, 0.8333, 0.1834], ["C", 0.0, 0.0, 0.1834], ["C", 0.1667, 0.3333, 0.1834], ["C", 0.3333, 0.6667, 0.1834], ["C", 0.3333, 0.1667, 0.1834], ["C", 0.5, 0.5, 0.1834], ["C", 0.6667, 0.8333, 0.1834], ["C", 0.5, 1.0, 0.1834], ["C", 0.6667, 0.3333, 0.1834], ["C", 0.8333, 0.6667, 0.1834], ["C", 0.8333, 0.1667, 0.1834], ["Si", 1.0, 0.5, 0.2259], ["Si", 0.1667, 0.8333, 0.2259], ["Si", 0.0, 0.0, 0.2259], ["Si", 0.1667, 0.3333, 0.2259], ["Si", 0.3333, 0.6667, 0.2259], ["Si", 0.3333, 0.1667, 0.2259], ["Si", 0.5, 0.5, 0.2259], ["Si", 0.6667, 0.8333, 0.2259], ["Si", 0.5, 1.0, 0.2259], ["Si", 0.6667, 0.3333, 0.2259], ["Si", 0.8333, 0.6667, 0.2259], ["Si", 0.8333, 0.1667, 0.2259], ["C", 0.1667, 0.6667, 0.24], ["C", 0.3333, 0.0, 0.24], ["C", 0.1667, 0.1667, 0.24], ["C", 0.3333, 0.5, 0.24], ["C", 0.5, 0.8333, 0.24], ["C", 0.5, 0.3333, 0.24], ["C", 0.6667, 0.6667, 0.24], ["C", 0.8333, 0.0, 0.24], ["C", 0.6667, 0.1667, 0.24], ["C", 0.8333, 0.5, 0.24], ["C", 0.0, 0.8333, 0.24], ["C", 0.0, 0.3333, 0.24], ["H", 0.1667, 0.6667, 0.264], ["H", 0.3333, 0.0, 0.264], ["H", 0.1667, 0.1667, 0.264], ["H", 0.3333, 0.5, 0.264], ["H", 0.5, 0.8333, 0.264], ["H", 0.5, 0.3333, 0.264], ["H", 0.6667, 0.6667, 0.264], ["H", 0.8333, 0.0, 0.264], ["H", 0.6667, 0.1667, 0.264], ["H", 0.8333, 0.5, 0.264], ["H", 0.0, 0.8333, 0.264], ["H", 0.0, 0.3333, 0.264], ["Al", 0.8299, 0.8614, 0.9387], ["Al", 0.3101, 0.373, 0.7857], ["O", 0.6105, 0.8466, 0.806], ["O", 0.0949, 0.9191, 0.7057], ["O", 0.4904, 0.8247, 0.9153], ["O", 0.25, 0.4993, 0.7033], ["O", 0.8253, 0.0127, 0.919], ["O", 0.1017, 0.577, 0.8024], ["O", 0.9798, 0.8618, 0.9175], ["O", 0.3561, 0.3322, 0.8647], ["Al", 0.7813, 0.3417, 0.835], ["Al", 0.3398, 0.3198, 0.9388], ["O", 0.7694, 0.8169, 0.754], ["Al", 0.7348, 0.9978, 0.83], ["O", 0.7974, 0.4467, 0.7005], ["O", 0.0239, 0.3614, 0.9147], ["Al", 0.3271, 0.1367, 0.8939], ["O", 0.1868, 0.3492, 0.9621], ["O", 0.519, 0.5378, 0.6518], ["O", 0.2771, 0.9594, 0.9114], ["O", 0.0489, 0.0377, 0.755], ["Al", 0.6609, 0.7486, 0.8768], ["O", 0.3433, 0.0923, 0.8552], ["O", 0.3357, 0.8252, 0.8644], ["O", 0.6112, 0.2161, 0.7672], ["O", 0.8219, 0.758, 0.6982], ["O", 0.6527, 0.606, 0.803], ["Al", 0.2612, 0.9069, 0.8448], ["O", 0.3751, 0.9348, 0.6987], ["O", 0.6738, 0.8238, 0.6514], ["O", 0.9879, 0.4773, 0.6514], ["Al", 0.1719, 0.4844, 0.8193], ["O", 0.691, 0.1488, 0.7084], ["O", 0.4122, 0.2998, 0.8003], ["O", 0.1908, 0.4824, 0.8588], ["O", 0.957, 0.6094, 0.903], ["O", 0.847, 0.1865, 0.9649], ["Al", 0.9586, 0.7582, 0.886], ["O", 0.9697, 0.3197, 0.6936], ["O", 0.1348, 0.8605, 0.6532], ["Ga", 0.9345, 0.8478, 0.8309], ["Al", 0.6548, 0.9751, 0.9044], ["O", 0.6824, 0.3444, 0.9632], ["O", 0.3445, 0.1428, 0.6524], ["O", 0.5026, 0.2243, 0.7071], ["O", 0.8044, 0.4151, 0.7981], ["Al", 0.3237, 0.8157, 0.9033], ["O", 0.4755, 0.2648, 0.9159], ["O", 0.9149, 0.3498, 0.7484], ["Al", 0.532, 0.6546, 0.817], ["O", 0.5278, 0.5093, 0.7054], ["O", 0.8139, 0.7483, 0.8627], ["O", 0.5062, 0.9954, 0.6509], ["Al", 0.8755, 0.1979, 0.9275], ["O", 0.912, 0.0673, 0.7069], ["O", 0.3377, 0.0466, 0.7478], ["Ga", 0.2333, 0.1365, 0.7378], ["O", 0.4861, 0.4936, 0.9617], ["Al", 0.1738, 0.0432, 0.6731], ["Al", 0.7886, 0.2594, 0.7796], ["Al", 0.072, 0.7043, 0.7851], ["O", 0.9943, 0.9877, 0.9636], ["O", 0.8175, 0.0996, 0.764], ["Al", 0.9823, 0.1723, 0.6723], ["O", 0.9029, 0.0009, 0.8193], ["O", 0.6948, 0.1553, 0.9115], ["O", 0.3088, 0.1608, 0.964], ["Al", 0.3424, 0.4806, 0.8754], ["Ga", 0.5756, 0.1949, 0.9379], ["O", 0.141, 0.3318, 0.6517], ["Al", 0.1501, 0.995, 0.9391], ["Ga", 0.653, 0.8957, 0.7647], ["O", 0.2523, 0.8837, 0.8053], ["O", 0.6663, 0.7184, 0.9146], ["Ga", 0.9872, 0.1146, 0.7852], ["O", 0.2261, 0.2016, 0.6982], ["O", 0.5497, 0.7737, 0.7023], ["Al", 0.3362, 0.4043, 0.7096], ["Al", 0.0478, 0.4963, 0.8869], ["O", 0.0301, 0.5219, 0.9625], ["O", 0.5046, 0.6295, 0.8567], ["Al", 0.5348, 0.1088, 0.7336], ["Al", 0.6126, 0.3691, 0.791], ["Al", 0.6242, 0.6816, 0.6811], ["O", 0.8417, 0.6784, 0.9627], ["O", 0.078, 0.8491, 0.8553], ["Al", 0.9621, 0.7336, 0.6794], ["O", 0.9152, 0.4188, 0.8597], ["O", 0.3066, 0.6664, 0.6535], ["Al", 0.4944, 0.1356, 0.6727], ["O", 0.3105, 0.3343, 0.7477], ["O", 0.3543, 0.5398, 0.803], ["Ga", 0.9876, 0.6575, 0.9437], ["O", 0.2054, 0.7679, 0.7533], ["O", 0.9319, 0.6461, 0.7539], ["O", 0.6653, 0.8136, 0.9634], ["O", 0.7661, 0.1709, 0.8183], ["Al", 0.181, 0.4953, 0.9393], ["O", 0.5113, 0.9423, 0.7561], ["O", 0.607, 0.3196, 0.8334], ["O", 0.836, 0.1732, 0.6504], ["Al", 0.862, 0.1917, 0.7245], ["Al", 0.8176, 0.3224, 0.6744], ["Ga", 0.6256, 0.4203, 0.7177], ["Al", 0.9072, 0.91, 0.7242], ["Al", 0.1441, 0.4879, 0.6737], ["O", 0.1245, 0.2987, 0.7982], ["Al", 0.5045, 0.6666, 0.9391], ["O", 0.1971, 0.6301, 0.9113], ["O", 0.201, 0.1595, 0.9158], ["O", 0.3515, 0.4907, 0.9157], ["Al", 0.3459, 0.916, 0.7722], ["Ga", 0.4543, 0.83, 0.6788], ["O", 0.6516, 0.479, 0.757], ["Al", 0.4274, 0.2658, 0.8392], ["O", 0.6852, 0.927, 0.8664], ["O", 0.0694, 0.6629, 0.6997], ["O", 0.8449, 0.6514, 0.6496], ["O", 0.9456, 0.7629, 0.7977], ["Al", 0.2026, 0.8323, 0.7173], ["O", 0.1451, 0.8345, 0.9622], ["O", 0.0215, 0.0386, 0.6527], ["O", 0.6559, 0.2911, 0.6524], ["Al", 0.7821, 0.6604, 0.7728], ["O", 0.5033, 0.029, 0.9619], ["O", 0.3414, 0.6466, 0.962], ["Ga", 0.9437, 0.5182, 0.7295]]}, "definitions": "The barrier for holes is the channel's valence edge less the insulator's, and that for electrons is the insulator's conduction edge less the channel's. By our own rule, the glass's valence edge passes over one filled level for every 20 anions, which in oxides usually puts it 0.2 to 0.7 eV under the highest, and with nitrogen can put it further. Its conduction edge passes over up to as many empty levels that are spread over fewer than ten atoms.", "run_times": ["r²SCAN and HSE06 on the channel's crystal (8 atoms): 8 s on 16 vCPUs (Intel Xeon).", "melt, quench and vibrations of the glass with PET-MAD, 6 runs (125 atoms): 2,874 to 4,564 s each on 4 vCPUs (AMD EPYC).", "r²SCAN relaxation of the glass in the DFT code, 6 runs (125 atoms): 117 to 201 s each on 16 vCPUs (AMD EPYC).", "levels of the glass in the DFT code, once with HSE06 and twice with dielectric-dependent PBE0, 6 runs (125 atoms): 174 to 413 s each on 16 vCPUs (AMD EPYC, Intel Xeon).", "melt and quench of the insulator on the channel with PET-MAD, 10 runs (295 atoms): 849 to 2,560 s each on 16 vCPUs (AMD EPYC, Intel Xeon).", "r²SCAN relaxation of the stack in the DFT code, 10 runs (391 atoms): 155 to 551 s each on 16 vCPUs (AMD EPYC, Intel Xeon)."]}